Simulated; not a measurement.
{"formula": "Ga4SnS7", "space_group": "Pc", "property": "relaxed structure and ground state", "method": {"name": "PBE0", "program": "dft", "in_general": "The crystal is relaxed with density functional theory in a plane-wave PAW code, using PBE0, a hybrid functional with a quarter of exact exchange, with spin. DFT starts from a learned potential's guess (PET-MAD or PET-OMat) where that lies near the starting structure, and from the starting structure too where the guess goes far. A few collinear magnetic orders are tried wherever a moment survives, and the relaxation keeps the starting symmetry unless such an order lowers it. All this is at 0 K, for perfectly ordered crystals, without zero-point energy, spin–orbit coupling, a Hubbard U or long-range dispersion forces. Here r²SCAN relaxes each crystal first and searches its magnetic orders. PBE0 then relaxes it again on a coarser k-mesh, and its energy is corrected to the usual mesh by the change that r²SCAN shows between the two. In HSE06, where we tested it, that leaves an error of about 2 meV per atom in an insulator, and up to 20 in a metal. Where both functionals give a crystal no moments and a gap of over 0.15 eV, and r²SCAN shows that the coarser mesh displaces its structure, that is corrected in the same way.", "caveats": ["Here k is in the reciprocal axes of the conventional cell. PBE0 is meant for wide gaps. In our tests, those that it put under 5 eV were 0.5 eV too wide on average, though ZnO's and AgCl's were a little too narrow."]}, "values": {"volume_Å3_per_atom": 23.75, "density_g_per_cm3": 3.62, "formation_energy_eV_per_atom": -0.761, "band_gap_eV": 3.89, "least_direct_gap_eV": 4.09, "magnetic_order": "none"}, "structure": {"cell": {"a": 7.329, "b": 6.445, "c": 12.558, "beta": 106.08}, "sites": [["Ga", "2a", 0, 0.0579, 0], ["Ga", "2a", 0.2474, 0.4261, 0.5065], ["Ga", "2a", 0.3673, 0.2464, 0.2404], ["Ga", "2a", 0.5024, 0.0704, 0.0014], ["Sn", "2a", 0.8443, 0.3633, 0.1948], ["S", "2a", 0.0897, 0.0646, 0.1905], ["S", "2a", 0.2161, 0.2419, 0.9299], ["S", "2a", 0.3629, 0.4221, 0.6901], ["S", "2a", 0.4733, 0.2625, 0.4341], ["S", "2a", 0.5992, 0.0596, 0.1917], ["S", "2a", 0.733, 0.2558, 0.9583], ["S", "2a", 0.963, 0.2704, 0.4352]], "relaxed_in": "PBE0", "starting_structure": "a measured one from the Crystallography Open Database", "before_relaxation": {"space_group": "Pc", "cell": {"a": 7.269, "b": 6.361, "c": 12.408, "beta": 106.56}, "sites": [["Ga", "2a", 0, 0.0627, 0], ["Ga", "2a", 0.2514, 0.4225, 0.5097], ["Ga", "2a", 0.3738, 0.2488, 0.2437], ["Ga", "2a", 0.5075, 0.0757, 0.0021], ["Sn", "2a", 0.8498, 0.3801, 0.1976], ["S", "2a", 0.0915, 0.0692, 0.1931], ["S", "2a", 0.2169, 0.2449, 0.9285], ["S", "2a", 0.368, 0.4135, 0.6951], ["S", "2a", 0.4828, 0.2634, 0.4391], ["S", "2a", 0.6094, 0.0647, 0.1948], ["S", "2a", 0.7327, 0.2652, 0.9536], ["S", "2a", 0.9613, 0.2716, 0.4375]]}}, "measured": ["Measured at an unlisted temperature: a = 7.269 Å, b = 6.361 Å, c = 12.408 Å and β = 106.56° (Luo et al., Chemistry of Materials, 2014; COD 4001920). The relaxed volume is 3.6% larger. In the measured cell, the relaxed fractional coordinates put every atom within 0.11 Å of its measured place."], "notes_on_the_results": {"notes": ["Relaxed Ga₄SnS₇: space group Pc, 24 atoms in the primitive cell, 23.75 Å³ per atom, 3.62 g/cm³", "Neighbours: Ga1, Ga2, Ga3 and Ga4 have 4 S at 2.22 to 2.35 Å [GaS₄ tetrahedron, angles 102 to 118°]. Sn has 4 S (2 at 2.65, 1 at 2.94 and 1 at 2.96 Å) [SnS₄, all to one side, with angles of 79 to 155°]. S1, S5, S6 and S7 have 2 Ga at 2.25 to 2.30 Å (103 to 108° apart) and 1 Sn at 2.65 to 2.96 Å. S2 and S4 have 3 Ga at 2.29 to 2.35 Å. S3 has 2 Ga at 2.22 and 2.23 Å (105° apart). The shortest Ga–Sn distance is 3.52 Å and Ga–Ga 3.52 Å.", "Formation energy: −0.761 eV per atom, from α-Ga (space group Cmce), grey Sn (space group Fd-3m) and orthorhombic S₈ (space group Fddd).", "Magnetism: no moments.", "r²SCAN had relaxed the crystal to 23.48 Å³ per atom.", "Band gap (PBE0): 3.89 eV, indirect, from the zone-boundary point k = (0.5, 0, 0) to Γ. The least direct gap is 4.09 eV, at Γ. On this structure r²SCAN's gap is 2.66 eV, and its least direct gap is 2.86 eV. Here k is in the reciprocal axes of the conventional cell. PBE0 is meant for wide gaps. In our tests, those that it put under 5 eV were 0.5 eV too wide on average, though ZnO's and AgCl's were a little too narrow."]}, "run_times": {"this_calculation": ["The learned potential PET-MAD, first guess at the structure, which DFT may not use (24 atoms): 11 s on 4 vCPUs (AMD EPYC).", "r²SCAN single point, 3 runs (24 atoms): from 11 s (24 k-points, spin-polarised) to 24 s (72 k-points) on 16 vCPUs (AMD EPYC), summing to 50 s.", "r²SCAN single point (24 atoms, 12 k-points): 9 s on 4 vCPUs (AMD EPYC).", "r²SCAN relaxation (24 atoms, 24 k-points, 6 steps): 16 s on 16 vCPUs (AMD EPYC).", "PBE0 relaxation (24 atoms, 12 k-points, 7 steps): 4.1 min on 16 vCPUs (Intel Xeon).", "r²SCAN single point with band energies, 2 runs (24 atoms, 18 k-points): 11 s (bands at 26 k-points) and 22 s (bands at 70 k-points) on 16 vCPUs (AMD EPYC).", "PBE0 single point with band energies (24 atoms, 18 k-points, bands at 5 k-points): 50 s on 32 vCPUs (AMD EPYC).", "Together these used 2.0 vCPU-hours."]}}